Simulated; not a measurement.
{"series": "on Ge(100)-(2×1), with one H on each dimer atom: a precursor of Zr binds at Ge–H and loses NMe₂ as HNMe₂", "what_changes": "the rest of the precursor", "about": "These values are gathered from the members' own records, and the series may have further members that aren't given here. A pair of members is compared in the methods that have both. The methods disagree on it if two put it in opposite orders, each by more than any stated margin, and it's otherwise too close to tell if one is within that margin. Signs are counted likewise. A percentage is null where the mean size is within the margin. Agreement between methods doesn't show that they're right.", "quantities": [{"quantity": "the barrier from the lowest earlier minimum on the surface to the saddle, in eV", "methods_and_checks": ["Plane-wave PAW DFT on slabs in the DFT code, with no zero-point terms. A learned potential proposed the structures, r²SCAN+rVV10 converged them, and any other method is a single point on those. This sort of step hasn't been checked against measurements. Where 17 of our saddles' energies from the gas were set against experiments, mostly for small molecules on silicon and metals, r²SCAN+rVV10 was off by 0.38 eV on average (70% of their mean size), and too low in 16. On the same structures the error was 0.30 eV (55%) in rev-vdW-DF2, 0.28 eV (51%) in RPBE. RPBE has no dispersion term, so can put a state that dispersion binds, as it does a large adsorbed molecule, far too high. The methods' agreement is therefore also counted without it."], "members": [{"member": "Zr(NMe₂)₄", "r²SCAN+rVV10": 0.24, "HSE06-D3(BJ)": 0.32, "rev-vdW-DF2": 0.17, "RPBE": 0.08, "ωB97M-V": 0.51}, {"member": "ZrCp(NMe₂)₃", "note": "Its own record lists a doubt.", "r²SCAN+rVV10": 0.21, "HSE06-D3(BJ)": 0.26, "rev-vdW-DF2": 0.18, "RPBE": 0.32, "ωB97M-V": 0.44}], "agreement": {"margin": 0.03, "all methods but RPBE": {"on_each_member's_sign": {"agree": 2, "disagree": 0}, "on_each_pair's_order": {"agree": 0, "disagree": 0, "too_close_to_tell": 1}}, "all methods": {"on_each_member's_sign": {"agree": 2, "disagree": 0}, "on_each_pair's_order": {"agree": 0, "disagree": 1}}, "HSE06-D3(BJ) against r²SCAN+rVV10": {"on_each_member's_sign": {"agree": 2, "disagree": 0}, "on_each_pair's_order": {"agree": 0, "disagree": 0, "too_close_to_tell": 1}, "mean_difference": 0.065, "mean_absolute_difference_as_percent_of_the_mean_size": 28.9, "mean_absolute_difference_in_changes_between_members_as_percent_of_their_mean_size": null}, "rev-vdW-DF2 against r²SCAN+rVV10": {"on_each_member's_sign": {"agree": 2, "disagree": 0}, "on_each_pair's_order": {"agree": 0, "disagree": 0, "too_close_to_tell": 1}, "mean_difference": -0.05, "mean_absolute_difference_as_percent_of_the_mean_size": 22.2, "mean_absolute_difference_in_changes_between_members_as_percent_of_their_mean_size": null}, "ωB97M-V against r²SCAN+rVV10": {"on_each_member's_sign": {"agree": 2, "disagree": 0}, "on_each_pair's_order": {"agree": 0, "disagree": 0, "too_close_to_tell": 1}, "mean_difference": 0.25, "mean_absolute_difference_as_percent_of_the_mean_size": 111.1, "mean_absolute_difference_in_changes_between_members_as_percent_of_their_mean_size": null}, "RPBE against r²SCAN+rVV10": {"on_each_member's_sign": {"agree": 2, "disagree": 0}, "on_each_pair's_order": {"agree": 0, "disagree": 0, "too_close_to_tell": 1}, "mean_difference": -0.025, "mean_absolute_difference_as_percent_of_the_mean_size": 60.0, "mean_absolute_difference_in_changes_between_members_as_percent_of_their_mean_size": null}}}, {"quantity": "the largest rise on the whole way from the reactants to the products, any desorption included, in eV", "methods_and_checks": ["Plane-wave PAW DFT on slabs in the DFT code, with no zero-point terms. A learned potential proposed the structures, r²SCAN+rVV10 converged them, and any other method is a single point on those. This sort of step hasn't been checked against measurements. Where 17 of our saddles' energies from the gas were set against experiments, mostly for small molecules on silicon and metals, r²SCAN+rVV10 was off by 0.38 eV on average (70% of their mean size), and too low in 16. On the same structures the error was 0.30 eV (55%) in rev-vdW-DF2, 0.28 eV (51%) in RPBE. RPBE has no dispersion term, so can put a state that dispersion binds, as it does a large adsorbed molecule, far too high. The methods' agreement is therefore also counted without it."], "members": [{"member": "Zr(NMe₂)₄", "r²SCAN+rVV10": 0.52, "HSE06-D3(BJ)": 0.42, "rev-vdW-DF2": 0.44, "RPBE": 0.77, "ωB97M-V": 0.51}, {"member": "ZrCp(NMe₂)₃", "note": "Its own record lists a doubt.", "r²SCAN+rVV10": 0.53, "HSE06-D3(BJ)": 0.44, "rev-vdW-DF2": 0.46, "RPBE": 0.95, "ωB97M-V": 0.61}], "agreement": {"margin": 0.03, "all methods but RPBE": {"on_each_member's_sign": {"agree": 2, "disagree": 0}, "on_each_pair's_order": {"agree": 0, "disagree": 0, "too_close_to_tell": 1}}, "all methods": {"on_each_member's_sign": {"agree": 2, "disagree": 0}, "on_each_pair's_order": {"agree": 0, "disagree": 0, "too_close_to_tell": 1}}, "HSE06-D3(BJ) against r²SCAN+rVV10": {"on_each_member's_sign": {"agree": 2, "disagree": 0}, "on_each_pair's_order": {"agree": 0, "disagree": 0, "too_close_to_tell": 1}, "mean_difference": -0.095, "mean_absolute_difference_as_percent_of_the_mean_size": 18.1, "mean_absolute_difference_in_changes_between_members_as_percent_of_their_mean_size": null}, "rev-vdW-DF2 against r²SCAN+rVV10": {"on_each_member's_sign": {"agree": 2, "disagree": 0}, "on_each_pair's_order": {"agree": 0, "disagree": 0, "too_close_to_tell": 1}, "mean_difference": -0.075, "mean_absolute_difference_as_percent_of_the_mean_size": 14.3, "mean_absolute_difference_in_changes_between_members_as_percent_of_their_mean_size": null}, "ωB97M-V against r²SCAN+rVV10": {"on_each_member's_sign": {"agree": 2, "disagree": 0}, "on_each_pair's_order": {"agree": 0, "disagree": 0, "too_close_to_tell": 1}, "mean_difference": 0.035, "mean_absolute_difference_as_percent_of_the_mean_size": 8.6, "mean_absolute_difference_in_changes_between_members_as_percent_of_their_mean_size": null}, "RPBE against r²SCAN+rVV10": {"on_each_member's_sign": {"agree": 2, "disagree": 0}, "on_each_pair's_order": {"agree": 0, "disagree": 0, "too_close_to_tell": 1}, "mean_difference": 0.335, "mean_absolute_difference_as_percent_of_the_mean_size": 63.8, "mean_absolute_difference_in_changes_between_members_as_percent_of_their_mean_size": null}}}, {"quantity": "the adsorption energy, in eV", "methods_and_checks": ["Plane-wave PAW DFT on slabs in the DFT code, with no zero-point terms. A learned potential proposed the structures, r²SCAN+rVV10 converged them, and any other method is a single point on those. This sort of step hasn't been checked against measurements. Where 17 of our saddles' energies from the gas were set against experiments, mostly for small molecules on silicon and metals, r²SCAN+rVV10 was off by 0.38 eV on average (70% of their mean size), and too low in 16. On the same structures the error was 0.30 eV (55%) in rev-vdW-DF2, 0.28 eV (51%) in RPBE. RPBE has no dispersion term, so can put a state that dispersion binds, as it does a large adsorbed molecule, far too high. The methods' agreement is therefore also counted without it."], "members": [{"member": "Zr(NMe₂)₄", "r²SCAN+rVV10": -0.7, "HSE06-D3(BJ)": -0.88, "rev-vdW-DF2": -0.6, "RPBE": 0.68, "ωB97M-V": -0.82}, {"member": "ZrCp(NMe₂)₃", "note": "Its own record lists a doubt.", "r²SCAN+rVV10": -0.67, "HSE06-D3(BJ)": -0.83, "rev-vdW-DF2": -0.58, "RPBE": 0.63, "ωB97M-V": -0.8}], "agreement": {"margin": 0.03, "all methods but RPBE": {"on_each_member's_sign": {"agree": 2, "disagree": 0}, "on_each_pair's_order": {"agree": 0, "disagree": 0, "too_close_to_tell": 1}}, "all methods": {"on_each_member's_sign": {"agree": 0, "disagree": 2}, "on_each_pair's_order": {"agree": 0, "disagree": 1}}, "HSE06-D3(BJ) against r²SCAN+rVV10": {"on_each_member's_sign": {"agree": 2, "disagree": 0}, "on_each_pair's_order": {"agree": 0, "disagree": 0, "too_close_to_tell": 1}, "mean_difference": -0.17, "mean_absolute_difference_as_percent_of_the_mean_size": 24.8, "mean_absolute_difference_in_changes_between_members_as_percent_of_their_mean_size": null}, "rev-vdW-DF2 against r²SCAN+rVV10": {"on_each_member's_sign": {"agree": 2, "disagree": 0}, "on_each_pair's_order": {"agree": 0, "disagree": 0, "too_close_to_tell": 1}, "mean_difference": 0.095, "mean_absolute_difference_as_percent_of_the_mean_size": 13.9, "mean_absolute_difference_in_changes_between_members_as_percent_of_their_mean_size": null}, "ωB97M-V against r²SCAN+rVV10": {"on_each_member's_sign": {"agree": 2, "disagree": 0}, "on_each_pair's_order": {"agree": 0, "disagree": 0, "too_close_to_tell": 1}, "mean_difference": -0.125, "mean_absolute_difference_as_percent_of_the_mean_size": 18.2, "mean_absolute_difference_in_changes_between_members_as_percent_of_their_mean_size": null}, "RPBE against r²SCAN+rVV10": {"on_each_member's_sign": {"agree": 0, "disagree": 2}, "on_each_pair's_order": {"agree": 0, "disagree": 0, "too_close_to_tell": 1}, "mean_difference": 1.34, "mean_absolute_difference_as_percent_of_the_mean_size": 195.6, "mean_absolute_difference_in_changes_between_members_as_percent_of_their_mean_size": null}}}, {"quantity": "the reaction energy, in eV", "methods_and_checks": ["Plane-wave PAW DFT on slabs in the DFT code, with no zero-point terms. A learned potential proposed the structures, r²SCAN+rVV10 converged them, and any other method is a single point on those. This sort of step hasn't been checked against measurements. Where 17 of our saddles' energies from the gas were set against experiments, mostly for small molecules on silicon and metals, r²SCAN+rVV10 was off by 0.38 eV on average (70% of their mean size), and too low in 16. On the same structures the error was 0.30 eV (55%) in rev-vdW-DF2, 0.28 eV (51%) in RPBE. RPBE has no dispersion term, so can put a state that dispersion binds, as it does a large adsorbed molecule, far too high. The methods' agreement is therefore also counted without it."], "members": [{"member": "Zr(NMe₂)₄", "r²SCAN+rVV10": -0.55, "HSE06-D3(BJ)": -0.81, "rev-vdW-DF2": -0.53, "RPBE": 0.18, "ωB97M-V": -0.58}, {"member": "ZrCp(NMe₂)₃", "note": "Its own record lists a doubt.", "r²SCAN+rVV10": -0.64, "HSE06-D3(BJ)": -0.94, "rev-vdW-DF2": -0.6, "RPBE": 0.28, "ωB97M-V": -0.74}], "agreement": {"margin": 0.03, "all methods but RPBE": {"on_each_member's_sign": {"agree": 2, "disagree": 0}, "on_each_pair's_order": {"agree": 1, "disagree": 0}}, "all methods": {"on_each_member's_sign": {"agree": 0, "disagree": 2}, "on_each_pair's_order": {"agree": 0, "disagree": 1}}, "HSE06-D3(BJ) against r²SCAN+rVV10": {"on_each_member's_sign": {"agree": 2, "disagree": 0}, "on_each_pair's_order": {"agree": 1, "disagree": 0}, "mean_difference": -0.28, "mean_absolute_difference_as_percent_of_the_mean_size": 47.1, "mean_absolute_difference_in_changes_between_members_as_percent_of_their_mean_size": 44.4}, "rev-vdW-DF2 against r²SCAN+rVV10": {"on_each_member's_sign": {"agree": 2, "disagree": 0}, "on_each_pair's_order": {"agree": 1, "disagree": 0}, "mean_difference": 0.03, "mean_absolute_difference_as_percent_of_the_mean_size": 5.0, "mean_absolute_difference_in_changes_between_members_as_percent_of_their_mean_size": 22.2}, "ωB97M-V against r²SCAN+rVV10": {"on_each_member's_sign": {"agree": 2, "disagree": 0}, "on_each_pair's_order": {"agree": 1, "disagree": 0}, "mean_difference": -0.065, "mean_absolute_difference_as_percent_of_the_mean_size": 10.9, "mean_absolute_difference_in_changes_between_members_as_percent_of_their_mean_size": 77.8}, "RPBE against r²SCAN+rVV10": {"on_each_member's_sign": {"agree": 0, "disagree": 2}, "on_each_pair's_order": {"agree": 0, "disagree": 1}, "mean_difference": 0.825, "mean_absolute_difference_as_percent_of_the_mean_size": 138.7, "mean_absolute_difference_in_changes_between_members_as_percent_of_their_mean_size": 211.1}}}]}